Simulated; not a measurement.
{"formula": "CsMo(SO4)2", "space_group": "P-3", "property": "relaxed structure and formation energy", "method": {"name": "r²SCAN+U (U = 2.7 eV on Mo)", "program": "dft", "known_error": "On oxides and halides with a U in our tests, it missed measured formation enthalpies by 0.03 eV per atom and volumes by 1% on average. Its competing phases and elements may have used any of our builds. Put on one zero, their energies agreed within 0.13 meV per atom in nine of ten, but about one magnetic run in fifty ended in another state."}, "notes": ["A learned potential took the relaxation's first steps, and DFT finished it. No distortion of lower symmetry was looked for, except any that an order of spins or orbitals brings, so the crystal may be unstable against one.", "The hull is built from a list of measured and predicted phases of these elements, in the same method. Most of those were relaxed by a learned potential and then loosely by DFT, which in a few left the potential's cell as it was.", "The energies of the metals with a U, and of O₂, F₂ and Cl₂, each have a shift that is fitted to measured formation enthalpies.", "A label such as O1 counts that element's sites, in the structure's order.", "The formation energy is relative to bcc Cs, Mo's fitted energy, orthorhombic S₈ and O₂'s fitted energy.", "Our list of phases has no other structure of this formula, so none was compared.", "The gap in r²SCAN+U may be too narrow, but a U on Mo or W can also open a gap in a crystal that is really a metal.", "r²SCAN+U can choose the wrong magnetic order, or give one to a crystal that really has none."], "caution": "Some of these results are doubtful; see the notes after them.", "structure": {"cell": {"a": 4.967, "c": 8.938}, "sites": [["Cs", "1a", 0, 0, 0], ["Mo", "1b", 0, 0, 0.5], ["S", "2d", "1/3", "2/3", 0.3014], ["O", "2d", "1/3", "2/3", 0.139], ["O", "6g", 0.0683, 0.3701, 0.3576]], "relaxed_in": "r²SCAN+U (U = 2.7 eV on Mo)", "before_relaxation": {"source": "a calculated one from the Alexandria database", "space_group": "P-3", "cell": {"a": 5.067, "c": 9.083}, "sites": [["Cs", "1a", 0, 0, 0], ["Mo", "1b", 0, 0, 0.5], ["S", "2d", "1/3", "2/3", 0.3016], ["O", "2d", "1/3", "2/3", 0.1406], ["O", "6g", 0.0767, 0.3706, 0.3571]]}}, "values": {"formation_energy_eV_per_atom": -1.871, "energy_above_hull_meV_per_atom": 0, "band_gap_eV": 4.32, "gap_is_direct": false, "least_direct_gap_eV": 4.53, "density_g_per_cm3": 3.66, "volume_Å3_per_atom": 15.91, "magnetic_order": "ferromagnetic", "kind_of_order_is_decided_in_this_method": false, "net_moment_μB_per_formula_unit": 3.0, "dimensions_of_bonding": 3, "is_polar": false, "nearest_neighbours_Å": {"S–O": 1.45, "Mo–O": 2.12, "Cs–O": 3.12}, "neighbours": {"Cs": "12 O (6 at 3.12 and 6 at 3.62 Å)", "Mo": "6 O at 2.12 Å [MoO₆ octahedron]", "S": "4 O (1 at 1.45 and 3 at 1.49 Å)", "O1": "1 S at 1.45 Å and 3 Cs at 3.12 Å", "O2": "1 S at 1.49 Å, 1 Mo at 2.12 Å (S–O–Mo 138°) and 1 Cs at 3.62 Å"}, "shortest_distances_of_other_pairs_Å": {"Cs–S": 3.93}, "lowest_mixture_of_other_formulas": [{"formula": "MoO(SO4)", "space_group": "P-1", "share_of_atoms": 0.486, "formation_energy_eV_per_atom": -1.719, "structure_is_from": "Alexandria"}, {"formula": "Cs2S2O7", "space_group": "P-1", "share_of_atoms": 0.458, "formation_energy_eV_per_atom": -1.903, "structure_is_by_analogy": true}, {"formula": "MoO2", "space_group": "P4_2/mnm", "share_of_atoms": 0.042, "formation_energy_eV_per_atom": -2.052, "structure_is_from": "the Materials Project"}, {"formula": "S", "share_of_atoms": 0.014}], "energy_above_that_mixture_meV_per_atom": -77}, "notes_on_the_results": {"notes": ["Through its 6 O, Mo shares corners with 6 S. Through its 4 O, S shares corners with 3 Mo. That count leaves out Cs.", "The magnetic order is undecided, since the lowest states are too close to rank with confidence.", "Occupations of the d shells' natural orbitals, out of 1 for each spin, with U = 2.7 eV on Mo: Mo, majority 0.98 × 3, 0.26 × 2 and minority 0.22 × 2, 0.10, 0.07 × 2.", "The band gap runs from the top of the valence bands at L in the majority spin to the bottom of the conduction bands at M in the other. The least direct gap within one spin lies at a point near k = (0.24, 0.3, 0.48). Here k is in the reciprocal axes of the conventional cell."]}, "run_times": {"relaxation_and_ground_state": ["The learned potential PET-MAD, first guess at the structure, which DFT may not use (12 atoms): 17 s on 4 vCPUs (AMD EPYC).", "r²SCAN+U single point, 7 runs (spin-polarised): from 6 s (12 atoms, 48 k-points) to 25 s (12 atoms, 144 k-points, light settings) on 4 vCPUs, summing to 1.8 min.", "r²SCAN+U single point, 4 runs (spin-polarised): from 5 s (24 atoms, 36 k-points, light settings) to 78 s (48 atoms, 36 k-points, light settings) on 16 vCPUs, summing to 1.7 min.", "r²SCAN+U relaxation (12 atoms, 48 k-points, spin-polarised, 7 steps): 85 s on 4 vCPUs (AMD EPYC 7R43).", "r²SCAN+U single point (12 atoms, 75 k-points, light settings): 11 s on 4 vCPUs (Intel Xeon).", "r²SCAN+U single point with band energies (12 atoms, 288 k-points, bands at 71 k-points, spin-polarised): 45 s on 4 vCPUs (Intel Xeon Platinum 8375C).", "r²SCAN+U single point with band energies (12 atoms, 288 k-points, bands at 44 k-points, spin-polarised): 17 s on 16 vCPUs (Intel Xeon Platinum 8375C).", "Together these used 49 vCPU-minutes."]}}